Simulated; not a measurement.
{"formula": "WCrIr6", "space_group": "P-6m2", "property": "Bader charges", "method": {"name": "r²SCAN, with Bader's analysis of the density", "program": "our DFT code", "known_error": "In our tests on over 100 crystals, our DFT code's and VASP's mean charges of an element differed by 0.01 e in the median, and by about 0.3 e at most, in perchlorates, where our DFT code's match a calculation with all the electrons."}, "notes": ["A Bader charge is not an oxidation state: in a salt it's usually smaller, and in an alloy it also counts how the atoms share the space.", "Our own script averages the atoms' charges, and gives any maximum of the density on a bond between two like atoms of a non-metal or metalloid to those atoms.", "Electrons between the atoms, as in an electride, count as an atom's unless the density has a maximum there.", "The values leave out spin–orbit coupling.", "The remaining notes are on the crystal's structure and ground state.", "r²SCAN puts the magnetic metals Cr, Fe and Co too low in energy beside many of their compounds, so one that has been made can seem unstable, most of all where that element is among its competing phases.", "r²SCAN can give a metal moments that are too large, or that the real one lacks, and can choose the wrong order."], "values": {"mean_charges_e": {"W": 1.34, "Cr": 1.14, "Ir": -0.41}, "mean_basin_volumes_Å3": {"W": 11.8, "Cr": 8.9, "Ir": 15.4}}, "structure": {"cell": {"a": 5.468, "c": 4.367}, "sites": [["W", "1a", 0, 0, 0], ["Cr", "1d", "1/3", "2/3", 0.5], ["Ir", "3j", 0.499, 0.501, 0], ["Ir", "3k", 0.8322, 0.1678, 0.5]], "relaxed_in": "r²SCAN", "starting_structure": "a calculated one from the Open Quantum Materials Database"}, "ground_state": {"method": "r²SCAN", "program": "our DFT code", "energy_above_hull_meV_per_atom": 18, "magnetic_order": "ferromagnetic"}, "run_times": {"this_property": ["Our DFT code, r²SCAN single point with Bader charges (8 atoms, 972 k-points, spin-polarised): 96 s on 4 vCPUs (AMD EPYC)."]}}